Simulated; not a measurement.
{"formula": "Fe3(H2)4(PO4)2", "space_group": "P-1", "property": "magnetic ground state among collinear orders", "method": {"name": "r²SCAN+rVV10", "program": "dft", "known_error": "On oxides and halides that come out as metals without a U in our tests, it told rightly whether a magnet has a net moment or is an antiferromagnet in 25 of 44, and gave moments to 32 of 38 that have no magnetic order. Its competing phases and elements may have used any of our builds. Put on one zero, their energies agreed within 0.13 meV per atom in nine of ten, but about one magnetic run in fifty ended in another state."}, "notes": ["The moments are spins alone, and a site's is that within a sphere whose radius is about 0.4 of its atom's shortest bond.", "A label such as Fe1 counts that element's sites, in the structure's order.", "The polarisation is averaged over about 0.1 eV.", "Moments that are too large can reverse the polarisation's sign, as they do in iron.", "In our tests, without rVV10, r²SCAN made most magnetic metals' net moments too large, a few by over half. A weak moment can be several times too large, and even a large one may not be real.", "Without a U, r²SCAN+rVV10 can turn an insulating oxide or halide with moments into a metal."], "caution": "Some of these results are doubtful; see the notes after them.", "values": {"magnetic_order": "ferrimagnetic", "kind_of_order_is_decided_in_this_method": false, "net_moment_μB_per_formula_unit": 4.19, "magnetisation_T": 0.26, "site_moments_μB": {"Fe1": -3.19, "Fe2": 3.51, "O3": -0.06, "O4": 0.07, "O1": 0.07, "O2": 0.08}}, "structure": {"cell": {"a": 4.801, "b": 4.813, "c": 9.342, "alpha": 83.83, "beta": 78.21, "gamma": 62.19}, "sites": [["Fe", "1a", 0, 0, 0], ["Fe", "2i", 0.1484, 0.6465, 0.4998], ["H", "2i", 0.0654, 0.2588, 0.1359], ["H", "2i", 0.0739, 0.6174, 0.8993], ["H", "2i", 0.302, 0.6152, 0.1011], ["H", "2i", 0.3415, 0.7383, 0.1244], ["P", "2i", 0.4119, 0.0095, 0.6883], ["O", "2i", 0.1375, 0.0015, 0.6293], ["O", "2i", 0.2702, 0.2885, 0.3555], ["O", "2i", 0.3355, 0.0198, 0.8569], ["O", "2i", 0.445, 0.3074, 0.6297]], "relaxed_in": "r²SCAN+rVV10", "starting_structure": "a calculated one from the Alexandria database"}, "ground_state": {"method": "r²SCAN+rVV10", "program": "dft", "energy_above_hull_meV_per_atom": 85}, "notes_on_the_results": {"notes": ["By their coarse meshes of k-points, the list's energies can be several meV off.", "The runs in the list of orders had another structure, spin state or filling of the orbitals than the ground state, so their energies don't measure the coupling of its spins.", "The crystal's relaxation began in space group C2/m with 21 atoms in the primitive cell, and didn't keep that symmetry.", "The magnetic order is undecided, since the lowest states are too close to rank with confidence. One of them has a net moment of 12.0 μB per formula unit, and the values are for another. Spins are parallel out to 4.81 Å, and opposed in all of the Fe1–Fe2 pairs at 4.87 Å and in all at 4.95 Å.", "This is the lowest state found from 27 collinear starts. The list's distances and energies, per Fe, are from rougher runs with fewer k-points, on one structure from earlier in the search, far from the final one. With the two compared states relaxed and with the full k-points, this state lies 3.4 meV per Fe below parallel spins. The order that is lowest in the list has no final run to set against this one, so the pattern of the opposed spins is in doubt. The list leaves out further states, from +42 up.", "This order ends lower than in the list, after a relaxation that strains the crystal by up to 55.1% and shifts atoms by up to 1.70 Å.", "Parallel spins gain 926 meV per Fe by a distortion that changes the crystal's symmetry, to which an opposed order led, and the comparison allows for that.", "The majority spin has a gap of 1.68 eV, with the Fermi level within 0.05 eV of its upper edge."]}}